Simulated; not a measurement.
{"material": "amorphous Ta₀.₆Hf₀.₄O₂.₃ on GaAs", "family": "amorphous insulators on silicon, germanium and other cubic channels", "design": {"channel": "GaAs", "host": "Ta", "guest": "Hf", "share": 0.4, "nitrogen": 0}, "what": "one cell of amorphous Ta₀.₆Hf₀.₄O₂.₃", "formula": "Hf12Ta18O69", "method": "Quenched from the melt with the learned potential PET-MAD, which also gave the vibrations, and relaxed with its cell in r²SCAN (our DFT code). The gap with vibrations is from one snapshot, so its difference from the gap at rest is noisy. A gap is at Γ. It passes over one filled level for every 20 anions, and up to as many empty ones that are spread over fewer than ten atoms. The optical permittivity is from r²SCAN in VASP.", "check_against_measurements": {"summary": "This method failed its check, against internal photoemission from one group on 12 channels and photoemission from seven groups on silicon. Between channels, a change in the insulator's conduction edge over the channel's valence edge was 0.68 eV off (root mean square), where 0.5 was allowed and predicting no change gives 0.70. A change of insulator was 0.69 eV off for electrons, against 0.64, and 0.87 for holes, against 0.92. Without silica, both were about twice as far off as predicting no change. Against internal photoemission, the conduction edges of insulators other than silica lay 0.5 eV too low on silicon, on average, and 0.5 eV too high on germanium. Barriers for holes were 0.7 eV too high on average, and Al₂O₃'s and HfO₂'s on silicon 0.9 to 2.3 eV too high. Nine of the alloy channels weren't compared, SiGe among them. The channel's gap, which the barrier for electrons subtracts, is unchecked, as are the density, the permittivity and the bonds.", "properties": {}}, "caveats": ["By our own rule, a cell is partly crystallised if its cations' strongest Bragg peak is over half a perfect crystal's. Glassy ones have 0.15 to 0.4 of it, and some lie between.", "The hybrid's gaps of these glasses can miss those of real films by about 2 eV either way. Silica's is 9.9 eV against a measured 8.9 (Afanas'ev and Stesmans, 2000)."], "quench_ps": 14.1, "partly_crystallised": false, "density_g_cm3": 7.136, "optical_permittivity_zz": 3.797, "gap_ev": {"r2scan": 4.016, "hse06": 5.103, "dielectric_dependent_pbe0": 5.999, "dielectric_dependent_pbe0_with_vibrations": 5.753}, "cations": {"Hf": {"anions_around": 6.0, "median_bond_angstrom": 2.083}, "Ta": {"anions_around": 5.611, "median_bond_angstrom": 1.963}}, "largest_force_left_ev_angstrom": 0.044, "structure_from_learned_potential": {"lattice_angstrom": [[11.512, 0.0, 0.0], [0.0, 11.512, 0.0], [0.0, 0.0, 11.512]], "sites_fractional": [["Hf", 0.1032, 0.3608, 0.6484], ["Hf", 0.0081, 0.9977, 0.2142], ["Hf", 0.0825, 0.6537, 0.6411], ["Ta", 0.4573, 0.8714, 0.7294], ["Ta", 0.2407, 0.0905, 0.0961], ["O", 0.7602, 0.27, 0.5679], ["O", 0.2929, 0.1389, 0.4268], ["Ta", 0.606, 0.9133, 0.3848], ["O", 0.7469, 0.9906, 0.9163], ["O", 0.0568, 0.496, 0.5309], ["O", 0.8773, 0.9215, 0.1225], ["O", 0.4817, 0.4971, 0.1707], ["O", 0.5446, 0.056, 0.4424], ["Hf", 0.6833, 0.251, 0.2001], ["O", 0.8511, 0.128, 0.7714], ["O", 0.6193, 0.8765, 0.7526], ["O", 0.7186, 0.6241, 0.1793], ["O", 0.6527, 0.8077, 0.0268], ["O", 0.2917, 0.7873, 0.3567], ["O", 0.3778, 0.9133, 0.574], ["O", 0.9089, 0.0584, 0.5119], ["O", 0.3526, 0.3563, 0.369], ["Hf", 0.5077, 0.4365, 0.3309], ["O", 0.2306, 0.1013, 0.6746], ["Ta", 0.6121, 0.1915, 0.5228], ["O", 0.3979, 0.3243, 0.9], ["Ta", 0.2237, 0.258, 0.3246], ["Ta", 0.272, 0.4351, 0.8677], ["O", 0.9598, 0.8815, 0.3586], ["O", 0.5905, 0.542, 0.9592], ["O", 0.6578, 0.089, 0.6484], ["O", 0.1582, 0.4204, 0.2481], ["O", 0.3363, 0.9802, 0.1603], ["O", 0.1441, 0.5125, 0.7445], ["O", 0.2875, 0.4415, 0.0438], ["Ta", 0.8129, 0.5058, 0.2358], ["Ta", 0.8953, 0.9014, 0.511], ["O", 0.8532, 0.8987, 0.6807], ["O", 0.4617, 0.7266, 0.6449], ["O", 0.2977, 0.1185, 0.9463], ["Ta", 0.843, 0.2742, 0.7138], ["O", 0.3684, 0.8141, 0.8482], ["O", 0.6923, 0.1002, 0.1223], ["O", 0.2159, 0.7019, 0.5356], ["Ta", 0.2642, 0.0262, 0.5395], ["Ta", 0.3989, 0.3838, 0.5717], ["Ta", 0.1209, 0.7874, 0.3938], ["O", 0.0835, 0.2963, 0.4052], ["Ta", 0.7425, 0.9891, 0.754], ["O", 0.9421, 0.6242, 0.744], ["O", 0.7378, 0.8749, 0.471], ["Hf", 0.7018, 0.4164, 0.9583], ["O", 0.8875, 0.5738, 0.3645], ["O", 0.4322, 0.5364, 0.4723], ["O", 0.9714, 0.2629, 0.5934], ["O", 0.8486, 0.5167, 0.9482], ["O", 0.1514, 0.1236, 0.2521], ["Ta", 0.2205, 0.7373, 0.8953], ["Ta", 0.138, 0.5158, 0.1038], ["O", 0.786, 0.3736, 0.1176], ["O", 0.3023, 0.2421, 0.1602], ["O", 0.3773, 0.4531, 0.7126], ["O", 0.8992, 0.3693, 0.3316], ["O", 0.9613, 0.378, 0.7771], ["O", 0.6809, 0.4291, 0.3066], ["Hf", 0.4336, 0.3472, 0.0859], ["O", 0.1299, 0.8646, 0.2438], ["Ta", 0.728, 0.9458, 0.0761], ["O", 0.2069, 0.299, 0.783], ["O", 0.9806, 0.5187, 0.1692], ["O", 0.1414, 0.7697, 0.7592], ["O", 0.7251, 0.3455, 0.802], ["O", 0.2475, 0.336, 0.5581], ["O", 0.0908, 0.0388, 0.0636], ["O", 0.4569, 0.2334, 0.6341], ["O", 0.2153, 0.838, 0.0178], ["O", 0.4456, 0.7408, 0.1453], ["O", 0.3066, 0.5969, 0.8875], ["Ta", 0.0315, 0.4758, 0.3637], ["Hf", 0.8946, 0.2168, 0.4249], ["Hf", 0.3488, 0.1758, 0.7912], ["O", 0.6495, 0.9117, 0.2347], ["O", 0.5177, 0.2808, 0.2387], ["O", 0.9165, 0.125, 0.2832], ["O", 0.0968, 0.634, 0.3481], ["O", 0.9987, 0.766, 0.5343], ["O", 0.1068, 0.4298, 0.9517], ["O", 0.44, 0.0324, 0.767], ["Hf", 0.5797, 0.6623, 0.0824], ["Hf", 0.2939, 0.8071, 0.1744], ["O", 0.08, 0.6398, 0.9586], ["Hf", 0.3865, 0.7061, 0.4955], ["O", 0.5953, 0.299, 0.0348], ["Ta", 0.9841, 0.5301, 0.8677], ["O", 0.5527, 0.3448, 0.4863], ["O", 0.1397, 0.9399, 0.4918], ["O", 0.2182, 0.6438, 0.1454], ["O", 0.5175, 0.7845, 0.4028], ["O", 0.7111, 0.1933, 0.378]]}, "structure_after_r2scan": {"lattice_angstrom": [[11.672, 0.028, 0.055], [0.028, 11.239, -0.144], [0.055, -0.144, 11.538]], "sites_fractional": [["Hf", 0.1105, 0.3591, 0.6315], ["Hf", 0.0049, 0.9924, 0.2141], ["Hf", 0.0895, 0.6607, 0.6475], ["Ta", 0.4539, 0.8656, 0.7323], ["Ta", 0.2312, 0.07, 0.0854], ["O", 0.7526, 0.2708, 0.5739], ["O", 0.306, 0.1524, 0.4149], ["Ta", 0.6029, 0.9103, 0.3829], ["O", 0.7633, 0.9774, 0.9176], ["O", 0.0551, 0.5036, 0.5363], ["O", 0.8784, 0.904, 0.1286], ["O", 0.4946, 0.5002, 0.1727], ["O", 0.5331, 0.0499, 0.4559], ["Hf", 0.6786, 0.2501, 0.1959], ["O", 0.8558, 0.1196, 0.7636], ["O", 0.6118, 0.8781, 0.7657], ["O", 0.7187, 0.6219, 0.1884], ["O", 0.6545, 0.8005, 0.03], ["O", 0.2922, 0.7855, 0.3549], ["O", 0.3772, 0.9006, 0.5701], ["O", 0.8961, 0.0514, 0.517], ["O", 0.3455, 0.3755, 0.3151], ["Hf", 0.5071, 0.4347, 0.3332], ["O", 0.2344, 0.118, 0.6534], ["Ta", 0.605, 0.1869, 0.5346], ["O", 0.3904, 0.3162, 0.9094], ["Ta", 0.2274, 0.2592, 0.3105], ["Ta", 0.2725, 0.4397, 0.8736], ["O", 0.9627, 0.8738, 0.3622], ["O", 0.5989, 0.5429, 0.9561], ["O", 0.6572, 0.083, 0.654], ["O", 0.1409, 0.4129, 0.2369], ["O", 0.3376, 0.9845, 0.1722], ["O", 0.148, 0.5148, 0.7421], ["O", 0.2853, 0.4458, 0.0504], ["Ta", 0.8138, 0.5032, 0.241], ["Ta", 0.8863, 0.8917, 0.5099], ["O", 0.8418, 0.8806, 0.6771], ["O", 0.4641, 0.7182, 0.646], ["O", 0.2821, 0.1012, 0.9341], ["Ta", 0.85, 0.2699, 0.7102], ["O", 0.3613, 0.8186, 0.8504], ["O", 0.6996, 0.0977, 0.1153], ["O", 0.2177, 0.7026, 0.5349], ["Ta", 0.2829, 0.0333, 0.5261], ["Ta", 0.4182, 0.4038, 0.5973], ["Ta", 0.1223, 0.7905, 0.3959], ["O", 0.1136, 0.3177, 0.4224], ["Ta", 0.7429, 0.9809, 0.7579], ["O", 0.9455, 0.6299, 0.742], ["O", 0.7331, 0.8634, 0.4627], ["Hf", 0.7062, 0.4126, 0.9607], ["O", 0.8855, 0.5687, 0.3739], ["O", 0.4365, 0.5364, 0.479], ["O", 0.9689, 0.264, 0.5806], ["O", 0.852, 0.5132, 0.9427], ["O", 0.1465, 0.1223, 0.2479], ["Ta", 0.2101, 0.7502, 0.9078], ["Ta", 0.1295, 0.5192, 0.1039], ["O", 0.7881, 0.3703, 0.1175], ["O", 0.2964, 0.2274, 0.1412], ["O", 0.3923, 0.4681, 0.7422], ["O", 0.9096, 0.3582, 0.3358], ["O", 0.9712, 0.3756, 0.7676], ["O", 0.6832, 0.4194, 0.3084], ["Hf", 0.427, 0.3442, 0.0937], ["O", 0.1306, 0.8654, 0.2456], ["Ta", 0.7348, 0.9367, 0.077], ["O", 0.2113, 0.3059, 0.7767], ["O", 0.9729, 0.5247, 0.1678], ["O", 0.1439, 0.7816, 0.7673], ["O", 0.7349, 0.3384, 0.8058], ["O", 0.2741, 0.3651, 0.5614], ["O", 0.0741, 0.0411, 0.0626], ["O", 0.4692, 0.2439, 0.6497], ["O", 0.2189, 0.8687, 0.0242], ["O", 0.4407, 0.7394, 0.1305], ["O", 0.2939, 0.6069, 0.8996], ["Ta", 0.0327, 0.4735, 0.3688], ["Hf", 0.8723, 0.2099, 0.4278], ["Hf", 0.341, 0.1755, 0.7932], ["O", 0.6465, 0.9179, 0.2342], ["O", 0.5161, 0.2731, 0.2397], ["O", 0.9086, 0.1156, 0.2892], ["O", 0.0971, 0.6321, 0.3469], ["O", 0.0096, 0.7762, 0.5401], ["O", 0.1079, 0.436, 0.9512], ["O", 0.4306, 0.033, 0.7489], ["Hf", 0.5799, 0.654, 0.0886], ["Hf", 0.2981, 0.811, 0.1794], ["O", 0.0701, 0.6524, 0.955], ["Hf", 0.386, 0.7135, 0.4962], ["O", 0.5921, 0.3011, 0.0385], ["Ta", 0.9848, 0.5321, 0.8617], ["O", 0.5438, 0.3397, 0.4835], ["O", 0.1568, 0.9527, 0.4798], ["O", 0.2068, 0.6563, 0.134], ["O", 0.5152, 0.7777, 0.3917], ["O", 0.7012, 0.1819, 0.3839]]}, "run_times": ["r²SCAN and HSE06 on the channel's crystal in our DFT code (8 atoms): 46 s on 16 vCPUs (Intel Xeon).", "melt, quench and vibrations of the glass with PET-MAD, 6 runs (99 atoms): 2,014 to 2,420 s each on 4 vCPUs (AMD EPYC).", "r²SCAN relaxation of the glass in our DFT code, 6 runs (99 atoms): 110 to 450 s each on 16 vCPUs (AMD EPYC, Intel Xeon).", "levels of the glass in our DFT code, once with HSE06 and twice with dielectric-dependent PBE0, 6 runs (99 atoms): 310 to 580 s each on 16 vCPUs (AMD EPYC, Intel Xeon).", "melt and quench of the insulator on the channel with PET-MAD, 10 runs (222 atoms): 1,087 to 1,449 s each on 16 vCPUs (AMD EPYC).", "r²SCAN relaxation of the stack in our DFT code, 10 runs (222 atoms): 251 to 593 s each on 16 vCPUs (AMD EPYC, Intel Xeon)."]}